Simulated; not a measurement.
{"formula": "Nd2ONCl", "space_group": "P3m1", "property": "relaxed structure and formation energy", "method": {"name": "r²SCAN", "program": "our DFT code", "known_error": "On compounds of trivalent lanthanides with 4f in the core in our tests, it missed measured volumes by 1.5% and five formation enthalpies by 0.1 eV per atom on average. Its competing phases and elements may have used any of our builds. Put on one zero, their energies agreed within 0.13 meV per atom in nine of ten, but about one magnetic run in fifty ended in another state."}, "notes": ["A learned potential took the relaxation's first steps, and DFT finished it. No distortion of lower symmetry was looked for, except any that an order of spins or orbitals brings, so the crystal may be unstable against one.", "The hull is built from a list of measured and predicted phases of these elements, in the same method. Most of those were relaxed by a learned potential and then loosely by DFT, which in a few left the potential's cell as it was.", "A label such as Nd1 counts that element's sites, in the structure's order.", "Our list of phases has no other structure of this formula, so none was compared.", "Nd is calculated as trivalent, with its 4f electrons held in the core, so their moment and levels are left out. Its PAW file is pslibrary's, regenerated with an added f projector that was set by agreement with VASP.", "Holding 4f in the core leaves false steps in formation energy from one lanthanide to the next. In our tests against measurement, and relative to La₂O₃, the sesquioxides in plain r²SCAN are bound too weakly by 0.4 eV for each Pr, 0.25 for Nd and 0.1 for Sm, and too strongly by up to 0.1 for Tb to Er and 0.2 for Tm. Gd's and Lu's, with 4f in the valence, are 0.15 and 0.2 too weak on that scale. The steps are smaller in alloys. The energy above the hull mostly cancels these steps. A frozen 4f shell overstates the lanthanides' contraction. In our r²SCAN tests against measured cells, insulators' volumes were typically 2% too large with Pr or Nd and 1 to 2% too small with Dy to Tm, against 0.5% too large with Y, La or Lu.", "The gap in r²SCAN is usually too narrow, but the 4f levels that are left out, above all Pr's and Tb's, can really lie inside a wide gap, and make the real one narrower still."], "structure": {"cell": {"a": 4.006, "c": 7.144}, "sites": [["Nd", "1a", 0, 0, 0], ["Nd", "1b", "1/3", "2/3", 0.3901], ["O", "1a", 0, 0, 0.3428], ["N", "1b", "1/3", "2/3", 0.0707], ["Cl", "1c", "2/3", "1/3", 0.6857]], "relaxed_in": "r²SCAN", "before_relaxation": {"source": "a calculated one from the Alexandria database", "space_group": "P3m1", "cell": {"a": 4.019, "c": 7.208}, "sites": [["Nd", "1a", 0, 0, 0], ["Nd", "1b", "1/3", "2/3", 0.3867], ["O", "1a", 0, 0, 0.3391], ["N", "1b", "1/3", "2/3", 0.0691], ["Cl", "1c", "2/3", "1/3", 0.6824]]}}, "values": {"formation_energy_eV_per_atom": -2.671, "energy_above_hull_meV_per_atom": 0, "band_gap_eV": 2.78, "gap_is_direct": false, "least_direct_gap_eV": 2.85, "density_g_per_cm3": 5.92, "volume_Å3_per_atom": 19.85, "magnetic_order_without_4f_moments": "none", "dimensions_of_bonding": 3, "is_polar": true, "nearest_neighbours_Å": {"Nd–N": 2.28, "Nd–O": 2.34, "Nd–Cl": 3.13}, "neighbours": {"Nd1": "3 N at 2.37 Å, 1 O at 2.45 Å and 3 Cl at 3.22 Å", "Nd2": "1 N at 2.28 Å, 3 O at 2.34 Å and 3 Cl at 3.13 Å", "O": "4 Nd (3 at 2.34 and 1 at 2.45 Å)", "N": "4 Nd (1 at 2.28 and 3 at 2.37 Å)", "Cl": "6 Nd (3 at 3.13 and 3 at 3.22 Å)"}, "shortest_distances_of_other_pairs_Å": {"Nd–Nd": 3.62}, "lowest_mixture_of_other_formulas": [{"formula": "NdOCl", "space_group": "P4/nmm", "share_of_atoms": 0.6, "formation_energy_eV_per_atom": -3.391, "structure_is_from": "the Materials Project"}, {"formula": "NdN", "space_group": "Fm-3m", "share_of_atoms": 0.4, "formation_energy_eV_per_atom": -1.59, "structure_is_from": "the Materials Project"}], "energy_above_that_mixture_meV_per_atom": 0}, "notes_on_the_results": {"notes": ["Through its 1 O, 3 N and 3 Cl, Nd1 shares edges with 12 Nd, and corners with 3 Nd. Through its 3 O, 1 N and 3 Cl, Nd2 shares edges with 12 Nd, and corners with 3 Nd.", "The formation energy is relative to double hcp Nd, O₂ molecules, N₂ molecules and Cl₂ molecules.", "The relaxed crystal is itself among the listed phases, one from Alexandria.", "No moments survive from a start with parallel spins.", "The band gap is indirect, from a point near k = (0.27, 0.27, 0.5) to K. The least direct gap lies at K. Here k is in the reciprocal axes of the conventional cell."]}, "run_times": {"relaxation_and_ground_state": ["The learned potential PET-OMat, first guess at the structure, which DFT may not use (5 atoms): 14 s on 4 vCPUs (AMD EPYC).", "Our DFT code, r²SCAN single point, 2 runs (5 atoms): 10 s (450 k-points) and 13 s (144 k-points, spin-polarised) on 4 vCPUs (Intel Xeon).", "Our DFT code, r²SCAN relaxation (5 atoms, 144 k-points, 6 steps): 11 s on 4 vCPUs (Intel Xeon).", "Our DFT code, r²SCAN single point with band energies, 2 runs (5 atoms, 144 k-points): 13 s (bands at 54 k-points) and 15 s (bands at 84 k-points) on 4 vCPUs (Intel Xeon).", "Together these used 5.1 vCPU-minutes."]}}